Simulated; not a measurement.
{"formula": "Si2Se", "space_group": "Cmcm", "property": "point defect", "of": {"defect": "Sb on Se's site"}, "method": {"name": "HSE06 supercell at one k-point, with the atoms held where r²SCAN+rVV10 left them after a search in PBEsol, and corrected for its size", "program": "VASP 6.6.1, with our DFT code for the band gap and the permittivities, and pydefect 0.10.1 for the correction", "known_error": "Only two deep acceptors' levels were checked, which were 0.06 and 0.13 eV deeper than measured; those tests had no host whose gap r²SCAN closes."}, "notes": ["Charges from +1 to −1 were calculated, in a supercell of 54 atoms whose images lie 10.8 Å apart. There, at one mean-value k-point, away from Γ, VASP relaxed nine defect structures with PBEsol, and then, with r²SCAN+rVV10, the best at each charge that the defect held. A relaxation stops, often at its first step in the second functional, once it is predicted to gain under 4 meV more in the first or 8 meV in the second, and that gain is counted. One that runs out of steps may have up to 50 meV left. The size correction (after Kumagai and Oba) uses a static permittivity of 7.0 to 10.6 by axis, from our DFT code's perturbation theory with r²SCAN. That functional gives this crystal a direct gap of only 0.07 eV, so the permittivity is a rough one, from a coarse k-mesh that avoids the points of high symmetry."], "caution": "Some of these results are doubtful; see the notes after them.", "structure": {"cell": {"a": 3.909, "b": 19.45, "c": 3.606}, "sites": [["Si", "4c", 0, 0.0371, 0.25], ["Si", "4c", 0, 0.6048, 0.25], ["Se", "4c", 0, 0.3201, 0.25]], "relaxed_in": "r²SCAN+rVV10", "starting_structure": "a calculated one from the Alexandria database"}, "values": {"host_band_gap_eV": 0.5, "stable_charges": [0], "further_charges_may_be_stable": true, "transition_levels": []}, "ground_state": {"method": "r²SCAN+rVV10", "program": "our DFT code", "energy_above_hull_meV_per_atom": 53, "magnetic_order": "none"}, "notes_on_the_results": {"notes": ["VASP then ran HSE06 on three of the defect's structures and on the perfect cell, with the atoms held. Those are the states that were stable in r²SCAN or might become so, and the hybrid hasn't tested any other charge. The valence-band top is the perfect cell's highest level, moved by r²SCAN's step from its k-point to the true top, and the gap of 0.5 eV is HSE06's by our DFT code.", "The defect is neutral at every Fermi level, with no level found in the gap. No positive state was found to be stable in the gap (though the crossing (+1/0) lies only 0.16 eV inside the valence band). No negative state was found to be stable in the gap (though the crossing (0/−1) lies only 0.17 eV inside the conduction band).", "Counting from the valence-band top, the study from r²SCAN+rVV10's energies, in the same gap, has no level in the gap.", "At a charge of 0, with one unpaired electron and 68% of the atoms' spin on one Sb, it has 2 Si at 2.57 Å, where Se had 2 Si at 2.32 Å, and lies 0.3 Å off the site.", "In our runs such a defect very seldom keeps an odd electron at every Fermi level, so another stable charge and its level may well have been missed. Only the nearest neighbours are listed, so longer bonds may be left out.", "In r²SCAN+rVV10 the crystal's bands meet or nearly do, so its step to the valence-band top is rough.", "The remaining notes are on the crystal's structure and ground state.", "The ground state's bands, in r²SCAN+rVV10, touch or overlap only slightly, and that functional can close a real gap."]}, "run_times": {"this_property": ["Our DFT code, r²SCAN single point, 2 runs (6 atoms): 5 s (80 k-points) and 9 s (640 k-points) on 4 vCPUs (AMD EPYC).", "Our DFT code, r²SCAN single point with band energies (6 atoms, 320 k-points, bands at 288 k-points): 5 s on 16 vCPUs (AMD EPYC).", "Our DFT code, r²SCAN single point with band energies (6 atoms, 320 k-points, bands at 4 k-points): 6 s on 4 vCPUs (AMD EPYC).", "Our DFT code, HSE06 single point with band energies, 2 runs (6 atoms, 100 k-points): 16 s (bands at 1 k-point) and 37 s (bands at 4 k-points) on 16 vCPUs (AMD EPYC).", "Our DFT code, r²SCAN single point with band energies (6 atoms, 160 k-points, bands at 4 k-points): 11 s on 4 vCPUs (Intel Xeon Platinum 8124M).", "Our DFT code, r²SCAN DFPT permittivity and Born charges with their ground state (6 atoms, 60 k-points): 2.5 min on 4 vCPUs (Intel Xeon 6975P-C).", "Our DFT code, r²SCAN DFPT Γ-point phonons with their ground state (6 atoms, 60 k-points): 5.3 min on 4 vCPUs (Intel Xeon Platinum 8488C).", "pydefect, finite-size charge corrections, 10 runs: 2 to 4 s each on 4 vCPUs, summing to 29 s.", "Its runs, timed or not, include those on the perfect crystal, and the semilocal search for the defect's structures."]}}